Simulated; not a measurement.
{"formula": "Sc7Hf2", "space_group": "P-31m", "property": "magnetic ground state among collinear orders", "method": {"name": "r²SCAN", "program": "dft", "known_error": "On metals with no moment on V to Ni or in an f shell in our tests, it told rightly whether a magnet has a net moment or is an antiferromagnet in 4 of 7, gave moments to 7 of 18 that have no magnetic order, and made weak magnets' moments several times too large. Its competing phases and elements may have used any of our builds. Put on one zero, their energies agreed within 0.13 meV per atom in nine of ten, but about one magnetic run in fifty ended in another state."}, "notes": ["The moments are spins alone, and a site's is that within a sphere whose radius is about 0.4 of its atom's shortest bond.", "A label such as Sc2 counts that element's sites, in the structure's order.", "The values leave out spin–orbit coupling."], "caution": "Some of these results are doubtful; see the notes after them.", "structure": {"cell": {"a": 5.59, "c": 8.043}, "sites": [["Sc", "1a", 0, 0, 0], ["Sc", "6k", 0.3351, 0, 0.3228], ["Hf", "2c", "1/3", "2/3", 0]], "relaxed_in": "r²SCAN", "starting_structure": "a calculated one from the Alexandria database"}, "values": {"magnetic_order": "antiferromagnetic", "kind_of_order_is_decided_in_this_method": true, "net_moment_μB_per_formula_unit": 0.0, "site_moments_μB": {"Sc2": [0.1, -0.1]}, "list_of_orders": [{"order": "spins opposed in all of the Hf–Sc2 pairs at 3.20 Å and none of the Sc2–Sc2 pairs at 3.29 Å (0.2 μB on Hf)", "energy_meV_per_magnetic_atom": -0.5}, {"order": "spins opposed in all of the Hf–Sc2 pairs at 3.20 Å, none of the Sc2–Sc2 pairs at 3.29 Å, none at 3.33 Å and none at 5.51 Å (0.2 μB on Hf)", "energy_meV_per_magnetic_atom": 0}, {"order": "spins opposed in none of the Sc2–Sc2 pairs at 3.29 Å, none at 3.33 Å and all at 5.51 Å (0.3 μB on Sc)", "energy_meV_per_magnetic_atom": 0.8}]}, "ground_state": {"method": "r²SCAN", "program": "dft", "energy_above_hull_meV_per_atom": 89}, "notes_on_the_results": {"notes": ["By their coarse meshes of k-points, the list's energies can be several meV off.", "Spins are parallel out to 3.24 Å, and opposed in all of the Sc2–Sc2 pairs at 3.39 Å and in all at 3.41 Å. The spins form alternating (001) layers, 2.9 to 5.2 Å apart. DFT often gives a metal weak moments that the real one lacks, so this one's may not be real.", "This is the lowest state found from 25 collinear starts. The list's distances and energies, per magnetic atom, are from rougher runs with fewer k-points, on the structure relaxed from parallel spins. The order that ends lowest has none of Sc2–Sc2 at 3.29 Å, all at 3.33 Å and all at 5.51 Å opposed. With the two compared states relaxed and with the full k-points, this state lies 7.9 meV per magnetic atom below the state that parallel spins led to. Some spins of a parallel start turned over by themselves, so there is no relaxed parallel state to compare with. The list leaves out the state without moments, which lies at +6.3. The atoms that count as magnetic here are 6/7 of the Sc."]}}